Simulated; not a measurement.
{"formula": "Ca4ScTe5", "space_group": "I4/mmm", "property": "plasma frequency and Fermi velocity", "method": {"name": "r²SCAN+rVV10", "program": "The DFT code and BoltzTraP2 26.3.1", "known_error": "In our tests on 28 metals, its plasma frequencies missed the measured ones by 13% in the median and were mostly too high, most of all in the magnets Fe and FeSn, at 1.7 and 2.6 times the measured."}, "notes": ["BoltzTraP2 interpolated the bands from 198 irreducible k-points. The sums over the Fermi surface are at 300 K, without spin–orbit coupling. The plasma frequency is Drude's, unscreened. All electrons are taken to have one mean free path λ, which isn't calculated. Correlations that make electrons heavier are left out."], "structure": {"cell": {"a": 4.408, "c": 31.217}, "sites": [["Ca", "4e", 0, 0, 0.1984], ["Ca", "4e", 0, 0, 0.4014], ["Sc", "2a", 0, 0, 0], ["Te", "2b", 0, 0, 0.5], ["Te", "4e", 0, 0, 0.0955], ["Te", "4e", 0, 0, 0.3005]], "relaxed_in": "r²SCAN+rVV10", "starting_structure": "a calculated one from the Alexandria database"}, "values": {"plasma_frequency_eV": 1.96, "rms_fermi_velocity_1e5_m_per_s": 4.17, "resistivity_times_mean_free_path_1e-16_ohm_m2": 55.2, "lowest_plasma_frequency_eV": 0.72, "highest_plasma_frequency_eV": 2.35, "resistivity_times_mean_free_path_along_best_axis_1e-16_ohm_m2": 39.3, "resistivity_times_mean_free_path_along_worst_axis_1e-16_ohm_m2": 292}, "ground_state": {"method": "r²SCAN+rVV10", "program": "dft", "energy_above_hull_meV_per_atom": 50, "magnetic_order": "none"}, "notes_on_the_results": {"notes": ["The plasma frequency is 2.35 eV in the ab plane and 0.72 along c, with a root mean square of 1.96. On their own k-mesh, these sums have 0.26 states per eV and atom at the Fermi level.", "The resistivity times λ is 39.3 × 10⁻¹⁶ Ω m² in the ab plane and 292 along c, with a harmonic mean of 55.2."]}, "run_times": {"this_property": ["r²SCAN+rVV10 single point with band energies, 5 runs (10 atoms, 243 k-points): from 12 s (bands at 35 k-points) to 59 s (bands at 320 k-points) on 16 vCPUs (Intel Xeon), summing to 2.2 min.", "BoltzTraP2, band interpolation and Boltzmann transport, 3 runs (10 atoms, 4 bands): from 2 s (35 irreducible k-points) to 3 s (198 irreducible k-points) on 4 vCPUs (AMD EPYC), summing to 8 s.", "Together these used 35 vCPU-minutes."]}}